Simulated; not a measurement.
{"formula": "SrZnOS", "space_group": "Pca2_1", "property": "spin–orbit splittings at the band edges", "method": {"name": "r²SCAN with spin–orbit coupling", "program": "dft", "known_error": "In our tests on 11 semiconductors with no atom heavier than tellurium, r²SCAN's split-off energies were typically 5% under the measured ones (in Carrier and Wei, arXiv:cond-mat/0403409), while its gaps are usually too narrow, and its spin splittings have had only one test against measurement (Sakano et al., arXiv:1205.3005)."}, "notes": ["The bands, and so the gap, were made self-consistent with spin–orbit coupling, with no atom moved.", "The remaining notes are on the crystal's structure and ground state.", "The gap in r²SCAN is typically 20 to 30% too narrow, by our tests."], "values": {"r²SCAN_gap_without_the_coupling_eV": 2.63, "r²SCAN_gap_with_the_coupling_eV": 2.62, "valence_top_at": "Γ", "conduction_bottom_at": "Γ", "valence_spin_splitting_meV": 0, "valence_spin_splitting_coefficient_α_eV_Å": "under 0.05", "conduction_spin_splitting_meV": 0, "conduction_spin_splitting_coefficient_α_eV_Å": "under 0.05"}, "structure": {"cell": {"a": 6.036, "b": 8.904, "c": 5.818}, "sites": [["Sr", "4a", 0.0027, 0.179, 0], ["Zn", "4a", 0.0966, 0.5731, 0.0677], ["O", "4a", 0.1089, 0.5619, 0.4135], ["S", "4a", 0.0013, 0.1667, 0.5012]], "relaxed_in": "r²SCAN", "starting_structure": "a calculated one from the Open Quantum Materials Database"}, "ground_state": {"method": "r²SCAN", "program": "dft", "energy_above_hull_meV_per_atom": 35, "magnetic_order": "none"}, "notes_on_the_results": {"notes": ["Without the coupling, neither edge is a threefold level that lies clear of the other bands, so no split-off energy is given.", "Spins at the valence edge: the band's two branches lie within 1 meV of each other. Near Γ they have no splitting that is linear in k, or one with a coefficient under 0.05 eV Å. The fit gives about 0.007, which is too small to be resolved here.", "Spins at the conduction edge: the band's two branches lie within 1 meV of each other. Near Γ they have no splitting that is linear in k, or one with a coefficient under 0.05 eV Å. The fit gives about 0.015, which is too small to be resolved here.", "The remaining notes are on the crystal's structure and ground state.", "The crystal lies 35 meV per atom above another structure of this formula, one from OQMD in space group P6_3mc."]}, "run_times": {"this_property": ["r²SCAN+SOC single point with band energies (16 atoms, 36 k-points, with a search for the band edges over many further k-points): 49 s on 16 vCPUs (AMD EPYC)."]}}